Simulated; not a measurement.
{"formula": "V4Mn3Ir", "space_group": "Pmmm", "property": "Bader charges", "method": {"name": "r²SCAN, with Bader's analysis of the density", "program": "our DFT code", "known_error": "In our tests on over 100 crystals, our DFT code's and VASP's mean charges of an element differed by 0.01 e in the median, and by about 0.3 e at most, in perchlorates, where our DFT code's match a calculation with all the electrons."}, "notes": ["Sites are numbered by element in the order of the structure's list, and are given only where an element's atoms differ by 0.05 e or more.", "A Bader charge is not an oxidation state: in a salt it's usually smaller, and in an alloy it also counts how the atoms share the space.", "Our own script averages the atoms' charges, and gives any maximum of the density on a bond between two like atoms of a non-metal or metalloid to those atoms.", "Electrons between the atoms, as in an electride, count as an atom's unless the density has a maximum there.", "The values leave out spin–orbit coupling.", "The remaining notes are on the crystal's structure and ground state.", "r²SCAN can give a metal moments that are too large, or that the real one lacks, and can choose the wrong order.", "r²SCAN's large moments on V or Mn made several metals' volumes over 5% too large in our tests."], "structure": {"cell": {"a": 2.978, "b": 4.287, "c": 8.571}, "sites": [["V", "1a", 0, 0, 0], ["V", "1c", 0, 0, 0.5], ["V", "2r", 0, 0.5, 0.2477], ["Mn", "1f", 0.5, 0.5, 0], ["Mn", "2s", 0.5, 0, 0.2485], ["Ir", "1h", 0.5, 0.5, 0.5]], "relaxed_in": "r²SCAN", "starting_structure": "a calculated one from the Alexandria database"}, "values": {"mean_charges_e": {"V": 0.76, "Mn": -0.42, "Ir": -1.79}, "charges_of_unlike_sites_e": {"V1": 0.59, "V2": 0.96, "V3": 0.74, "Mn1": -0.57, "Mn2": -0.34}, "mean_basin_volumes_Å3": {"V": 11.1, "Mn": 14.6, "Ir": 21.2}}, "ground_state": {"method": "r²SCAN", "program": "our DFT code", "energy_above_hull_meV_per_atom": 65, "magnetic_order": "ferrimagnetic"}, "run_times": {"this_property": ["Our DFT code, r²SCAN single point with Bader charges (8 atoms, 768 k-points, spin-polarised): 69 s on 16 vCPUs (Intel Xeon)."]}}